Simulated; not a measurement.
{"series": "Loss of iPr from MCp2(iPr) as a radical, in the gas", "what_changes": "the central atom, M", "about": "These values are gathered from the members' own records, and the series may have further members that aren't given here. A pair of members is compared in the methods that have both. The methods disagree on it if two put it in opposite orders, each by more than any stated margin, and it's otherwise too close to tell if one is within that margin. Signs are counted likewise. A percentage is null where the mean size is within the margin. Agreement between methods doesn't show that they're right.", "quantities": [{"quantity": "the reaction's enthalpy at 298 K, in kJ/mol", "methods_and_checks": ["Single points, in Gaussian bases, on PBE0-D3(BJ) structures, with shared vibrational and spin–orbit terms. CCSD(T) is in a triple-zeta basis, with MP2's correction to quadruple zeta. A member may never have been made. The check that follows covers only the members that are marked as within it. On 30 measured transition metals' bond enthalpies (nearly all to F, Cl or methyl, and none of them to Zr or Hf), ωB97M-V is off by a mean of 18 kJ/mol (4.8%), and passes the marks that were set beforehand."], "members": [{"member": "ScCp2(iPr)", "ωB97M-V": 223.0, "PBE0-D3(BJ)": 210.8, "r²SCAN-D4": 210.0, "ωB97M(2)": 239.2, "CCSD(T)": 243.1}, {"member": "YCp2(iPr)", "note": "The DFT code warned of YCp2 in CCSD(T) (large singles), so that method's value is less sure.", "ωB97M-V": 263.2, "PBE0-D3(BJ)": 242.1, "r²SCAN-D4": 234.6, "ωB97M(2)": 254.4, "CCSD(T)": 261.7}, {"member": "LaCp2(iPr)", "note": "CCSD(T) is unsure for LaCp2, whose T1 diagnostic is 0.070.", "ωB97M-V": 248.9, "PBE0-D3(BJ)": 222.9, "r²SCAN-D4": 214.6, "ωB97M(2)": 240.6, "CCSD(T)": 248.3}], "agreement": {"margin": 4.0, "all methods": {"on_each_member's_sign": {"agree": 3, "disagree": 0}, "on_each_pair's_order": {"agree": 2, "disagree": 0, "too_close_to_tell": 1}}, "PBE0-D3(BJ) against ωB97M-V": {"on_each_member's_sign": {"agree": 3, "disagree": 0}, "on_each_pair's_order": {"agree": 3, "disagree": 0}, "mean_difference": -19.8, "mean_absolute_difference_as_percent_of_the_mean_size": 8.1, "mean_absolute_difference_in_changes_between_members_as_percent_of_their_mean_size": 34.3}, "r²SCAN-D4 against ωB97M-V": {"on_each_member's_sign": {"agree": 3, "disagree": 0}, "on_each_pair's_order": {"agree": 3, "disagree": 0}, "mean_difference": -25.3, "mean_absolute_difference_as_percent_of_the_mean_size": 10.3, "mean_absolute_difference_in_changes_between_members_as_percent_of_their_mean_size": 53.0}, "ωB97M(2) against ωB97M-V": {"on_each_member's_sign": {"agree": 3, "disagree": 0}, "on_each_pair's_order": {"agree": 2, "disagree": 0, "too_close_to_tell": 1}, "mean_difference": -0.3, "mean_absolute_difference_as_percent_of_the_mean_size": 4.5, "mean_absolute_difference_in_changes_between_members_as_percent_of_their_mean_size": 62.2}, "CCSD(T) against ωB97M-V": {"on_each_member's_sign": {"agree": 3, "disagree": 0}, "on_each_pair's_order": {"agree": 3, "disagree": 0}, "mean_difference": 6.0, "mean_absolute_difference_as_percent_of_the_mean_size": 3.0, "mean_absolute_difference_in_changes_between_members_as_percent_of_their_mean_size": 53.7}}}, {"quantity": "the length of the bond that breaks, in Å", "methods_and_checks": ["Relaxed in PBE0-D3(BJ), in the DFT code. On 33 measured gas-phase bond lengths, PBE0-D3(BJ) is off by a mean of 0.009 Å (0.5%), and passes the marks that were set beforehand."], "members": [{"member": "ScCp2(iPr)", "PBE0-D3(BJ)": 2.221}, {"member": "YCp2(iPr)", "PBE0-D3(BJ)": 2.368}, {"member": "LaCp2(iPr)", "PBE0-D3(BJ)": 2.474}]}]}